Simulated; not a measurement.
{"formula": "Ca4Th3PuN8", "space_group": "R-3m", "property": "relaxed structure and formation energy", "method": {"name": "r²SCAN", "program": "dft", "known_error": "On compounds of Pa to Cm in our tests, with or without rVV10, it missed over 50 measured formation enthalpies by 0.07 to 0.08 eV per atom and 147 volumes by 2.2% on average."}, "notes": ["A learned potential took the relaxation's first steps, and DFT finished it. No distortion of lower symmetry was looked for, except any that an order of spins or orbitals brings, so the crystal may be unstable against one.", "The values with spin–orbit coupling rest on a further run, with no atom moved and the spins started along c. All the others leave it out. With Pa to Cm we haven't tested the coupling's effect on the formation energy against measurement, and it can differ much between functionals and between programs.", "The hull is built from a list of measured and predicted phases of these elements, in the same method. Most of those were relaxed by a learned potential and then loosely by DFT, which in a few left the potential's cell as it was.", "In our tests the cohesive energies of Th to Cm missed by up to 1 eV per atom.", "The density takes Pu's mass number as 244.", "A label such as Ca1 counts that element's sites, in the structure's order.", "The formation energy is relative to fcc Ca, fcc Th, distorted δ-Pu (not its usual form, antiferromagnetic in r²SCAN, unlike the real metal) and N₂ molecules.", "Our list of phases has no other structure of this formula, so none was compared.", "A partly filled 5f shell has several states in r²SCAN, and a calculation can end in one that is up to 0.1 eV per atom above the lowest, with another gap and another ranking of the magnetic orders.", "The moments on plutonium are the spins alone, without the orbital moment, which opposes the spin and is usually as large or larger. The real moments on plutonium, and their order, may be quite different, or they may vanish.", "Thorium and plutonium have no stable isotopes, so this crystal is radioactive.", "Whether the band gap is direct is left open, since the calculated cell is nearly 4 copies of a smaller one, whose bands it folds together. r²SCAN puts the filled 5f levels of plutonium too high and the empty ones too low, so the real gap may be much wider than r²SCAN's.", "With spin–orbit coupling a gap in r²SCAN is usually too narrow, so it needn't be nearer the real one than the gap without.", "r²SCAN can choose the wrong magnetic order, or give one to a crystal that really has none."], "caution": "Some of these results are doubtful; see the notes after them.", "structure": {"cell": {"a": 7.249, "c": 17.322}, "sites": [["Ca", "3a", 0, 0, 0], ["Ca", "9e", 0.5, 0, 0], ["Th", "9d", 0.5, 0, 0.5], ["Pu", "3b", 0, 0, 0.5], ["N", "6c", 0, 0, 0.2418], ["N", "18h", 0.1631, 0.8369, 0.5744]], "relaxed_in": "r²SCAN", "before_relaxation": {"source": "a calculated one from the Alexandria database", "space_group": "R-3m", "cell": {"a": 7.262, "c": 17.385}, "sites": [["Ca", "3a", 0, 0, 0], ["Ca", "9e", 0.5, 0, 0], ["Th", "9d", 0.5, 0, 0.5], ["Pu", "3b", 0, 0, 0.5], ["N", "6c", 0, 0, 0.2413], ["N", "18h", 0.162, 0.838, 0.5739]]}}, "values": {"formation_energy_eV_per_atom": -1.569, "energy_above_hull_meV_per_atom": 24, "cohesive_energy_eV_per_atom": 5.8, "band_gap_eV": 0.75, "density_g_per_cm3": 7.66, "volume_Å3_per_atom": 16.42, "magnetic_order": "ferromagnetic", "kind_of_order_is_decided_in_this_method": false, "net_moment_μB_per_formula_unit": 4.0, "formation_energy_with_spin_orbit_eV_per_atom": -1.58, "band_gap_with_spin_orbit_eV": 0.57, "dimensions_of_bonding": 3, "is_polar": false, "nearest_neighbours_Å": {"Pu–N": 2.42, "Th–N": 2.46, "Ca–N": 2.62}, "neighbours": {"Ca1": "6 N at 2.67 Å [CaN₆ octahedron]", "Ca2": "6 N (4 at 2.62 and 2 at 2.63 Å) [CaN₆ octahedron, angles 85 to 95°]", "Th": "6 N (2 at 2.46 and 4 at 2.48 Å), 6 Ca at 3.57 Å, 4 Th at 3.62 Å and 2 Pu at 3.62 Å [ThN₆ octahedron, angles 83 to 97°]", "Pu": "6 N at 2.42 Å, 6 Ca at 3.57 Å and 6 Th at 3.62 Å [PuN₆ octahedron, angles 86 to 94°]", "N1": "3 Th at 2.46 Å and 3 Ca at 2.63 Å", "N2": "1 Pu at 2.42 Å, 2 Th at 2.48 Å and 3 Ca (2 at 2.62 and 1 at 2.67 Å)"}, "shortest_distances_of_other_pairs_Å": {"Ca–Ca": 3.62}, "lowest_mixture_of_other_formulas": [{"formula": "CaThN2", "space_group": "I4_1/amd", "share_of_atoms": 0.75, "formation_energy_eV_per_atom": -1.642, "structure_is_from": "OQMD"}, {"formula": "CaPuN2", "space_group": "R-3m", "share_of_atoms": 0.25, "formation_energy_eV_per_atom": -1.448, "structure_is_from": "Alexandria"}], "energy_above_that_mixture_meV_per_atom": 24}, "notes_on_the_results": {"notes": ["Through its 6 N, Ca1 shares edges with 6 Ca and 6 Th, and corners with 6 Pu. Through its 6 N, Ca2 shares edges with 6 Ca, 4 Th and 2 Pu, and corners with 6 Th. Through its 6 N, Th shares edges with 6 Ca, 4 Th and 2 Pu, and corners with 6 Ca. Through its 6 N, Pu shares edges with 6 Ca and 6 Th, and corners with 6 Ca.", "The magnetic order is undecided, since the lowest states are too close to rank with confidence.", "The gap depends on the order: in r²SCAN and on the same k-points, another state, with opposed spins and no net moment, has a gap that is 0.19 eV wider.", "A distortion to a lower symmetry shifts atoms by up to 0.04 Å, which is averaged out in the structure that is given. Before that averaging, Pu has 6 N (2 at 2.38 and 4 at 2.44 Å)."]}, "run_times": {"relaxation_and_ground_state": ["The learned potential PET-OMat, first guess at the structure, which DFT may not use (16 atoms): 6 s on 4 vCPUs (AMD EPYC).", "r²SCAN single point, 2 runs (16 atoms, spin-polarised): 48 s (4×4×4 k-mesh, light settings) and 68 s (50 k-points) on 4 vCPUs (Intel Xeon).", "r²SCAN single point, 9 runs (spin-polarised): from 23 s (32 atoms, 32 k-points, light settings) to 3.4 min (32 atoms, 108 k-points) on 16 vCPUs, summing to 9.2 min.", "r²SCAN relaxation, 2 runs (spin-polarised, 7 steps): 65 s (16 atoms, 4×4×4 k-mesh) and 2.5 min (32 atoms, 32 k-points) on 16 vCPUs (Intel Xeon).", "r²SCAN single point with band energies, 3 runs (16 atoms, spin-polarised): from 28 s (48 k-points, bands at 12 k-points) to 95 s (144 k-points, bands at 140 k-points) on 16 vCPUs (Intel Xeon), summing to 2.9 min.", "r²SCAN+SOC single point with band energies, 2 runs (16 atoms, 48 k-points): 7.6 min (bands at 12 k-points) and 9.7 min (with a search for the band edges over many further k-points) on 16 vCPUs (Intel Xeon).", "Together these used 8.9 vCPU-hours."]}}